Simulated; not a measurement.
{"property": "how strain changes a hop's barrier", "host": "monoclinic ZrO2", "formula": "ZrO2", "defect": "an interstitial Pd", "symbol": "Pd_i", "method": "Plane-wave PAW DFT, in a supercell of 144 sites with one k-point away from Γ, Gaussian smearing of 0.01 eV and no symmetry, at 0 K and without vibrations, dispersion or spin–orbit coupling. The starts are the lowest form and the highest saddle of the lowest path for long-range travel that a search with elastic bands had found in r²SCAN, without strain and with an older build. r²SCAN relaxed the atoms to 0.005 eV/Å without strain, and to 0.01 at each strain of the series. The saddle, to twice those forces, came from a minimum-mode search that tested its curvature and order once but not its ends, and was mostly followed by relaxations across that mode and our own Newton steps along it. HSE06 and PBEsol each moved the atoms again, without strain. Each method has its own lattice and elastic constants, and its cutoff's middle is 570 eV in r²SCAN, 510 eV in HSE06 and 510 eV in PBEsol. Each relaxed cell was searched for lower electronic states. A strained one starts from the unstrained structure and magnetic order, so another form may come lower under strain. Dipoles come from the stress less the perfect supercell's, averaged over the defect's own symmetry. Charged formation energies have Kumagai and Oba's correction, with r²SCAN's static permittivity and its slope in the strain. Their dipoles take the band edge's own slope, in place of the program's estimated offset. A barrier is a plain difference of energies.", "known_error": "This kind missed its check against measurements. The main methods missed five measured migration volumes, all small, by 93% of their mean size on average. Only one was in a host with a gap, germanium, where r²SCAN has the right sign but over twice the size. No saddle's anisotropy was checked. A migration volume can depend on the supercell's size, mostly in oxides and Ge. In r²SCAN a larger supercell changed 13 of 77 migration volumes by over 10% and 0.5 Å³, with a median of 19% among those. Ten of them were among the 32 in oxides, and two among the five in Ge.", "definitions": "Strain and stress are positive in tension. The conventional cell's a lies along x and its b in the plane of x and y, and tensors are listed as xx, yy, zz, yz, xz and xy. The elastic dipole is minus the formation energy's slope in the strain, with the atoms' chemical potentials fixed. The relaxation volume is that energy's slope in the pressure, where 1 Å³ is 6.24 meV/GPa. It's the crystal's change of volume at a fixed number of sites. An atom's listed neighbours are only its nearest, and may leave out bonds that are over about a tenth longer. A charged defect's values depend on where its electrons go, and have the Fermi level tied to the valence band's top unless they name the conduction band. Where a strain splits either edge, dipoles and slopes take its mean. The barrier is the saddle's energy over the lowest form's, which needn't lie beside it, and leaves out the defect's formation. The migration dipole is the saddle's less the mean over the lowest form's orientations, and a positive migration volume means that pressure raises the barrier. Under biaxial strain the crystal is a film on the named plane with a free face, and under uniaxial stress a bar along the named direction with free sides, both by linear elasticity.", "notes": ["This charge needn't be the stable one at a given Fermi level.", "The series changes the barrier by more than the margin at which the search met another saddle on this path and another path's top. No such rival was strained, so at the larger strains this needn't be the barrier to travel.", "Without strain, one such path runs only within one plane, or any equivalent one, and the search found none as low that spreads further.", "At a biaxial strain of +2% in r²SCAN, the saddle may have changed its form, as an atom moved 0.54 Å and its energy is 105 meV lower than the stresses account for."], "host_crystal": {"space_group": "P2_1/c", "a_b_c_Å": {"r²SCAN": [5.153, 5.225, 5.33], "HSE06": [5.15, 5.197, 5.323], "PBEsol": [5.128, 5.211, 5.296]}, "β_in_r²SCAN_degrees": 99.4, "volume_per_atom_Å3": {"r²SCAN": 11.8, "HSE06": 11.71, "PBEsol": 11.63}, "bulk_modulus_GPa": {"r²SCAN": 176, "HSE06": 203, "PBEsol": 170}, "elastic_constants_in_r²SCAN_GPa": {"C11": 320, "C12": 175, "C13": 88, "C15": 48, "C22": 399, "C23": 166, "C25": -6, "C33": 248, "C35": 9, "C44": 86, "C46": -10, "C55": 89, "C66": 130}, "band_gap_eV": {"r²SCAN": 4.15, "HSE06": 5.3, "PBEsol": 3.59}, "gap_under_pressure_meV_per_GPa": {"r²SCAN": 0.8, "HSE06": -3.6, "PBEsol": 6.0}}, "lowest_form": {"charge": 2, "net_spin_μB": 0, "structure_in_r²SCAN": {"point_group_within_0.1_Å": "-1", "in_words": "One Pd lies between the sites, with 4 O at 1.99 to 2.00 Å and 2 Zr at 2.59 Å. The host's other largest moves are Zr by 0.32 Å and Zr by 0.32 Å.", "nearest_atoms_Å": ["Pd 0.00 0.00 0.00", "O 0.52 -1.73 -0.86", "O -0.51 1.73 0.86", "O 0.05 0.89 -1.78", "O -0.05 -0.89 1.78", "Zr -1.95 0.20 1.69", "Zr 1.95 -0.20 -1.69"]}, "Bader_charges_and_volumes_in_r²SCAN": "Pd +0.78 e and 13.1 Å³; the perfect host's O -1.34 e and 12.7 Å³; the perfect host's Zr +2.69 e and 10.0 Å³", "elastic_dipole_eV": {"r²SCAN": [11.7, 15.1, 9.9, -0.3, -4.7, -0.4], "HSE06": [12.5, 15.3, 12.0, -0.1, -5.0, -0.6], "PBEsol": [10.5, 14.0, 8.7, -0.2, -4.2, -0.2]}, "relaxation_volume_Å3": {"r²SCAN": 11.0, "HSE06": 10.7, "PBEsol": 10.4}, "relaxation_volume_with_the_Fermi_level_at_the_conduction_band_Å3": {"r²SCAN": 11.2, "HSE06": 9.6, "PBEsol": 12.3}}, "saddle": {"charge": 2, "net_spin_μB": 0, "structure_in_r²SCAN": {"point_group_within_0.1_Å": "1", "in_words": "One Pd lies between the sites, with 3 O at 1.96 to 2.03 Å and 3 Zr at 2.51 to 2.72 Å. The host's other largest moves are Zr by 0.89 Å, O by 0.64 Å, O by 0.52 Å and O by 0.50 Å.", "nearest_atoms_Å": ["Pd 0.00 0.00 0.00", "O -1.50 0.54 1.15", "O -0.72 0.98 -1.57", "O 1.78 0.35 -0.91", "Zr -0.39 2.37 0.73", "Zr 0.55 -0.52 -2.55", "Zr 2.45 -0.96 0.66", "O -1.73 3.23 -0.36", "O -1.79 3.30 2.25"]}, "Bader_charges_and_volumes_in_r²SCAN": "Pd +0.75 e and 12.8 Å³", "elastic_dipole_eV": {"r²SCAN": [22.7, 13.2, 36.5, 7.2, 3.2, -4.1], "HSE06": [21.6, 13.2, 36.4, 8.2, 3.5, -4.4], "PBEsol": [21.5, 14.1, 33.9, 6.5, 2.9, -4.1]}, "relaxation_volume_Å3": {"r²SCAN": 26.7, "HSE06": 21.2, "PBEsol": 25.5}, "relaxation_volume_with_the_Fermi_level_at_the_conduction_band_Å3": {"r²SCAN": 27.0, "HSE06": 20.0, "PBEsol": 27.4}}, "hop": {"largest_moves_between_its_ends": "Zr by (-1.1, 0.3, 1.4) Å and Pd by (0.6, 1.4, 0.1) Å", "barrier_eV": {"r²SCAN": 3.51, "HSE06": 3.54, "PBEsol": 3.48}, "migration_dipole_eV": {"r²SCAN": [11.1, -1.9, 26.6, 7.2, 7.8, -4.1], "HSE06": [9.0, -2.2, 24.4, 8.2, 8.5, -4.4], "PBEsol": [11.0, 0.1, 25.2, 6.5, 7.0, -4.1]}, "migration_volume_Å3": {"r²SCAN": 15.7, "HSE06": 10.4, "PBEsol": 15.1}, "slopes_of_the_barrier": {"meV_per_%_of_biaxial_strain": {"(0 0 1)": {"r²SCAN": 205, "HSE06": 199, "PBEsol": 159}}, "meV_per_%_of_strain_under_uniaxial_stress": {"[1 0 0]": {"r²SCAN": -62, "HSE06": -23, "PBEsol": -51}}}, "classical_rates_with_an_assumed_prefactor_of_1e13_per_s": {"at_400_°C": {"log10_of_hops_per_s": {"r²SCAN": -13.3, "HSE06": -13.5, "PBEsol": -13.1}, "factor_at_1_GPa_of_pressure": {"r²SCAN": 0.18, "HSE06": 0.33, "PBEsol": 0.2}, "range_of_the_methods_in_decades": 0.4}}}, "agreement_of_the_methods": "Each of the defect's volumes and slopes has 3 methods. Of the 7 that aren't close to zero, they agree on every sign, and their range is a median 23% of the largest size.", "series_in_r²SCAN": {"hydrostatic_pressure": {"volume_change_%": [-1.5, 0.0, 1.5], "pressure_GPa": [2.44, 0.0, -2.84], "lowest_form": {"mean_distance_from_Pd_to_its_4_nearest_O_Å": [1.991, 1.993, 1.997]}, "saddle": {"mean_distance_from_Pd_to_its_3_nearest_O_Å": [1.99, 1.992, 1.993]}, "barrier_eV": [3.8, 3.514, 3.288]}, "biaxial_strain_on_(0 0 1)": {"strain_%": [-2.0, -1.0, 0.0, 1.0, 2.0], "stress_GPa": [-7.99, -4.03, 0.0, 3.92, 7.67], "volume_change_per_unit_strain": 0.99, "lowest_form": {"mean_distance_from_Pd_to_its_4_nearest_O_Å": [1.994, 1.994, 1.993, 1.993, 1.993]}, "saddle": {"mean_distance_from_Pd_to_its_3_nearest_O_Å": [1.986, 1.99, 1.992, 1.991, 1.973]}, "barrier_eV": [2.963, 3.271, 3.514, 3.687, 3.671]}, "uniaxial_stress_along_[1 0 0]": {"strain_%": [-1.0, 0.0, 1.0], "stress_GPa": [-2.08, 0.0, 2.22], "volume_change_per_unit_strain": 0.52, "lowest_form": {"mean_distance_from_Pd_to_its_4_nearest_O_Å": [1.995, 1.993, 1.992]}, "saddle": {"mean_distance_from_Pd_to_its_3_nearest_O_Å": [1.99, 1.992, 1.994]}, "barrier_eV": [3.583, 3.514, 3.463]}}, "run_times": ["r²SCAN relaxation and search for lower states of the perfect supercell, in the DFT code (144 atoms): 147 s on 8 vCPUs (AMD EPYC).", "r²SCAN relaxation and search for lower states, in the DFT code (145 atoms): 765 s on 8 vCPUs (Intel Xeon).", "r²SCAN relaxations and searches for lower states under strain of the perfect supercell, in the DFT code, 3 runs (144 atoms): 333 to 593 s each on 8 vCPUs (AMD EPYC).", "r²SCAN relaxations and searches for lower states under strain, in the DFT code (145 atoms): 2,410 s on 8 vCPUs (AMD EPYC).", "r²SCAN saddle search and search for lower states, in the DFT code (145 atoms): 1,556 s on 8 vCPUs (AMD EPYC).", "r²SCAN saddle searches and searches for lower states under strain, in the DFT code (145 atoms): 11,871 s on 8 vCPUs (Intel Xeon).", "HSE06 relaxation and search for lower states of the perfect supercell, in the DFT code (144 atoms): 37 s on one H200.", "HSE06 relaxation and search for lower states, in the DFT code (145 atoms): 34 s on one H100.", "HSE06 saddle search and search for lower states, in the DFT code (145 atoms): 49 s on one H100.", "PBEsol relaxation and search for lower states of the perfect supercell, in the DFT code (144 atoms): 89 s on 8 vCPUs (AMD EPYC).", "PBEsol relaxation and search for lower states, in the DFT code (145 atoms): 178 s on 8 vCPUs (AMD EPYC 9755).", "PBEsol saddle search and search for lower states, in the DFT code (145 atoms): 398 s on 8 vCPUs (Intel Xeon)."]}